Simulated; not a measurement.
{"defect": "a dangling bond on N, backed by three Ga", "passivant": "OH", "place": "1.0 Å into the Al₀.₂₅Ga₀.₇₅N from interface 2, the N face, (000-1), of Al₀.₂₅Ga₀.₇₅N under Si₃N₄", "stack": "Si₃N₄ on the polar faces of Al₀.₂₅Ga₀.₇₅N", "series": ["one dangling bond's passivants (at H174, a dangling bond on N, backed by three Ga) in a stack of Si₃N₄ on the polar faces of Al₀.₂₅Ga₀.₇₅N, by the passivant", "OH on the dangling bonds in a stack of Si₃N₄ on the polar faces of Al₀.₂₅Ga₀.₇₅N", "OH, at the dangling bond that H174 leaves in a stack of Si₃N₄ on the polar faces of Al₀.₂₅Ga₀.₇₅N, and in stacks of the same bonding, by the channel's share of Al"], "model": "The clean cell has 292 atoms and is 11.5 × 11.5 Å in the plane. It repeats 12 Å of Al₀.₂₅Ga₀.₇₅N and 11 Å of amorphous Si₃N₄, with no vacuum. In the plane the Al₀.₂₅Ga₀.₇₅N has r²SCAN's lattice constant of GaN (a = 3.184 Å). About a quarter of each plane's cations are Al, at random, but its band edges are an ordered alloy's. The film is one small network of about 3.0 g/cm³, which stands in for the glass. 10% of its atoms are H, which its band edges and permittivity leave out. Interface 1 has ten Ga–N and three Al–N bonds to the film. Interface 2 has seven N–Si bonds to the film, with three threefold N atoms left unbonded to it. Both faces' bonding was chosen by counting electrons, to fill every bond and to offset the crystal's polarisation. In r²SCAN the highest filled level, which lies mostly on N in the film, is 0.5 eV over the channel's valence edge. The cell has one twofold N atom, five fourfold N atoms and one fivefold Si atom. The cell has the bonds of a model of Si₃N₄ on the polar faces of GaN. That is one of 48 networks that were annealed by switching bonds under a model of springs, with 21 H atoms on chosen sorts of site. The learned potential PET-MAD relaxed the lowest, and r²SCAN chose among eight for a low energy, a clean gap, a small field in the channel and a usual density. The cell was aged until 47 anneals and pushes with PET-MAD proposed nothing that r²SCAN put 0.01 eV lower. r²SCAN then relaxed its atoms and its period. A real interface has many local structures, and this is only one.", "method": "Plane-wave PAW DFT in our DFT code, with waves that fade out about a cutoff of 510 eV and end at 561, the one k-point (¼, ¼, ¼) and 0.01 eV of Gaussian smearing. The meta-GGA r²SCAN and the screened hybrid HSE06 each relaxed all the atoms, at a fixed lattice. The learned potential PET-MAD, which knows no charge, relaxed 12 starts of the bare defect and 96 with the passivant, and proposed their forms. Rough neutral single points, and then the relaxed states' orbitals, suggested which charges could be stable with the Fermi level between about 0.0 and 4.9 eV on HSE06's scale below. No charge past ±4 was tried, nor past ±2 in a cell that differs from the clean one only by an O atom or an added H. r²SCAN relaxed the likeliest forms, and any that were built by rule, with the charge +1, 0 or −1 when bare and +2, +1 or 0 with the passivant. In each charge that the passivated one held, it also relaxed any new form among the lowest two that another learned potential found from those forms and 32 or more distortions. For the passivated defect that search had two rounds, whose starts and forms are counted together, repeats included. The second had more and other distortions, and handed up to twice as many forms to r²SCAN. HSE06 relaxed the lowest of them, and further starts. Each charge's lowest state was then solved again with a free spin and a search for lower electronic states. A charge counts only if it stays at the defect, and its periodic images are removed by this study's own solution of Komsa and Pasquarello's model for layered dielectrics. The single points are only of the charges that HSE06 holds. So small a cell can't show a shallow level. A layer's band edges are calculated apart, in the same functional on a k-mesh, and lined up by the potential at its inner atoms. They are the bulk material's, and lack a thin layer's confinement, though a monolayer's are those of the lone sheet. A crystal's have r²SCAN's shift from spin–orbit coupling, which nothing else has, and a glass's lie in the tails of its bands. No energy has vibrations or temperature.", "known_errors": "Against 10 measured activation energies of H₂'s reaction with dangling bonds and of the H's loss, with zero-point terms, HSE06 was 0.35 eV off on average (16% of their size). That missed our marks, but beat predicting no change between like cases. The others' mean misses were: HISS 0.36 eV (17%), r²SCAN 0.39 eV (18%). At the Si and Ge of a channel, its barriers counted from H₂ in the gas were on average 0.33 eV too low (21%), and its energies to free an H atom 0.48 eV too high (18%). Some of the measured barriers count from H₂ dissolved in the oxide, which could move that first error by 0.1 eV (6%) either way. Those are all in Si, SiGe, SiC or SiO₂, and no other material's, passivant's or step's energy was checked. r²SCAN's anharmonic X–H stretches were on average 2.6% from 12 measured ones, some of them on free surfaces. That failed our check, as it did no better between like cases than predicting no change. Against 10 measured levels of dangling bonds at Si and SiC under SiO₂, HSE06 was 0.58 eV off on average (28% of the gap). That failed our check, as it did no better between like cases than predicting no change. On Si its +1/0 levels were on average 0.31 eV too low (28%), and its 0/−1 levels 0.13 eV too high (12%). On SiC those of a C adatom over a second-layer C, which may not be the measured centre, were 2.01 eV too high (62%). On the hollow site, which was tried afterwards, its +1/0 level was 0.43 eV too low (13%), and its 0/−1 level 0.92 eV too high (28%). Against 46 measured levels of main-group defects in bulk crystals, placed in the middle of such stacks' channels, HSE06 gave a value for 43, and was 0.13 eV off on average (7% of the gap). That missed our marks, but beat predicting no change between like cases. Against 24 measured levels of transition metals placed likewise, HSE06 was 0.18 eV off on average (13% of the gap). That passed our check. Against 9 measured levels in insulators, which are less surely assigned, HSE06 gave a value for 7, and was 0.54 eV off on average (8% of the insulator's calculated gap), mostly too low. That missed our marks, but beat predicting no change between like cases. Against 36 measured valence offsets at insulators, HSE06 was 0.73 eV off on average (36% of their size), mostly too low. That missed our marks, but beat predicting no change between like cases. HSE06's isotropic hyperfine couplings were a median of 22% from 9 measured ones. That missed our marks, but beat predicting no change between like cases. This stack's HSE06 barrier for holes from Al₀.₂₅Ga₀.₇₅N into amorphous Si₃N₄, at its (0001) face, is 0.83 eV (19% of the latter layer's calculated gap) under one laboratory's measurement. This stack's HSE06 barrier for electrons from Al₀.₂₅Ga₀.₇₅N into amorphous Si₃N₄, at its (0001) face, is 0.70 eV (94%) over one laboratory's measurement. At the nitride's K centre (a dangling bond on Si with three N behind it), HSE06 had the neutral's spin on that Si, as measured, at 6 of 6 sites, and the measured negative U at 2 of 6 sites (with no value at 1). The mean of its two levels was 1.22 eV too low (27% of the gap). This is no independent check. A 4×4 k-mesh moved r²SCAN's formation energies of seven defects by up to 0.03 eV (about 1%) in a stack on Si that is 12 Å wide, and a Si vacancy's by 0.18 eV (about 5%) in one of 11 Å. The search for forms had one round unless the method says two, and it can miss a lower one, above all in a glass. After one round, a harder search put some charge over 0.1 eV lower in r²SCAN in 18 of 70 random defects, by 0.55 eV on average (19% of those formation energies) and up to 1.3. After two, a third round did so in 8 of 50 others, by 0.47 eV on average (23% of those formation energies) and up to 1.0. A state with fewer than two unpaired electrons had our DFT code's light search for lower electronic states, and its standard one lowered none of 180 such states. In 139 defects, VASP's r²SCAN levels on the same structures differed by 0.02 eV on average (0.8% of the first layer's HSE06 gap). In 73 cases drawn at random, a wider search from another seed found a passivated form over 0.1 eV lower in r²SCAN for 21, by up to 3.44 eV (74% of its binding energy). In 69 cases, VASP's r²SCAN binding energy on the same structures differed by 0.03 eV on average (0.5%).", "notes": ["The stack was built round an H atom at this site, so a larger passivant may have less room than one that was there as the insulator grew.", "In each charge the search preferred forms in which the passivant stays as a cap on that atom. One with other bonds can be lower.", "In HSE06 the valence band of amorphous Si₃N₄ reaches into the gap of Al₀.₂₅Ga₀.₇₅N, to 0.48 eV, so a level or a Fermi level under that lies in that band.", "With the passivant: In r²SCAN charge 0 lies 0.57 eV lower, by its relaxation alone, once the defect has moved to a site nearby, which isn't counted here.", "With the passivant: Other charges were tried only in r²SCAN, which gave none that HSE06 took up. This cell can't show a shallow level.", "With the passivant: In charge 0 it lies 0.0 Å into the amorphous Si₃N₄ from interface 2, the N face, (000-1), of Al₀.₂₅Ga₀.₇₅N under Si₃N₄."], "conventions": "Edges, levels and orbitals count from each functional's own valence edge of Al₀.₂₅Ga₀.₇₅N, where that layer comes nearest to the bare defect. A built-in field makes that edge vary with depth, which moves any energy that changes the charge. A binding energy is what it takes to remove the passivant, and a reaction energy is negative where passivation gives energy off. An energy at an edge or at mid-gap has the Fermi level there in Al₀.₂₅Ga₀.₇₅N, and each defect in its lowest held charge. Atoms keep their numbers in the clean stack, added ones follow those, and z runs across the layers. Each near atom is at its periodic image nearest the defect, so a bond may cross the cell's edge. An IAO charge is an atom's charge in our DFT code's intrinsic atomic orbitals.", "band_edges_eV": {"HSE06": {"Al₀.₂₅Ga₀.₇₅N": {"valence": 0.0, "conduction": 3.72}, "amorphous Si₃N₄": {"valence": 0.48, "conduction": 4.92}}, "HISS": {"Al₀.₂₅Ga₀.₇₅N": {"valence": 0.0, "conduction": 4.6}, "amorphous Si₃N₄": {"valence": 0.43, "conduction": 5.71}}, "TASK": {"Al₀.₂₅Ga₀.₇₅N": {"valence": 0.0, "conduction": 3.68}, "amorphous Si₃N₄": {"valence": 0.56, "conduction": 5.07}}, "r²SCAN": {"Al₀.₂₅Ga₀.₇₅N": {"valence": 0.0, "conduction": 2.9}, "amorphous Si₃N₄": {"valence": 0.56, "conduction": 4.12}}, "G₀W₀ from HSE06, in the bulk crystal, on HSE06's scale, with no like correction to the defect's levels": {"known_error": "G₀W₀'s edges aren't shown to be better than the hybrids'. It has no vertex terms or vibrations, its gap of Si is 1.41 eV, or 26% over the 1.12 measured at room temperature, and a start from r²SCAN made seven crystals' gaps 6 to 15% narrower.", "Al₀.₂₅Ga₀.₇₅N": {"valence": -0.83, "conduction": 3.66}}}, "binding_energy_eV": {"against a free OH radical": {"with both in charge 0": {"HSE06": 2.02, "HISS": 1.98, "r²SCAN": 1.98}, "at the valence edge": {"HSE06": 2.02, "HISS": 1.98, "r²SCAN": 1.98}, "at mid-gap": {"HSE06": 1.74, "HISS": 1.7, "r²SCAN": 1.66}, "at the conduction edge": {"HSE06": -0.12, "HISS": -0.61, "r²SCAN": 0.21}}}, "reaction_energy_at_mid-gap_eV": {"exchanging atoms with O₂ molecules and H₂ molecules": {"HSE06": -1.36, "HISS": -1.47, "r²SCAN": -1.21}, "from H₂O, giving off 1/2 H₂": {"HSE06": 1.26, "HISS": 1.29, "r²SCAN": 1.27}}, "effect on the gap of Al₀.₂₅Ga₀.₇₅N": {"bare, it has a deep level in the gap; with the passivant, it is neutral across the gap": ["HSE06", "HISS", "r²SCAN"]}, "lowest_held_charges_as_the_Fermi_level_rises_through_that_gap": {"bare": {"HSE06": ["0", "−1"], "HISS": ["0", "−1"], "TASK": ["0", "−1"], "r²SCAN": ["0", "−1"]}, "passivated": {"HSE06": ["0"], "HISS": ["0"], "r²SCAN": ["0"]}}, "charge_transition_levels_eV": {"bare": {"0/−1": {"HSE06": 1.59, "HISS": 2.01, "TASK": 1.12, "r²SCAN": 1.13}}, "passivated": "No deep level was found."}, "agreement_of_the_functionals": {"spread_of_the_binding_energy_at_mid-gap": "0.08 eV, or 5% of HSE06's binding energy", "all_give_the_reaction_with_the_elements_one_sign": true, "all_give_one_effect_on_the_gap": true}, "bare_at_mid-gap_in_HSE06": [{"charge": "−1", "net_spin_moment_mu_B": 0, "atoms": [{"atom": "N13", "bonds_angstrom": {"Ga26": 1.843, "Ga27": 1.845, "Ga29": 1.855}, "bond_angles_degrees": [112.0, 114.2, 116.3], "iao_charge": -0.93, "iao_charge_in_the_clean_stack": -0.83}], "largest_move_of_a_host_atom_angstrom": {"within 5 Å": 0.16, "beyond": 0.1}, "localised_orbitals": [{"eV": 1.18, "spin": "both", "filling": 1.0, "share_on_the_near_atoms": 0.87, "largest_shares": {"N13": 0.51, "N173": 0.13}}], "included_correction_for_periodic_images_eV": 0.11}], "passivated_in_HSE06": [{"charge": "0", "net_spin_moment_mu_B": 0, "atoms": [{"atom": "O293", "bonds_angstrom": {"H294": 1.062, "N13": 1.443}, "bond_angles_degrees": [104.5], "iao_charge": -0.51}, {"atom": "H294", "bonds_angstrom": {"O293": 1.062, "N173": 1.423}, "bond_angles_degrees": [160.6], "iao_charge": 0.34}, {"atom": "N13", "bonds_angstrom": {"O293": 1.443, "Ga27": 1.937, "Ga26": 1.937, "Ga29": 1.971}, "bond_angles_degrees": [92.1, 97.0, 113.2, 113.8, 114.7, 123.3], "iao_charge": -0.49, "iao_charge_in_the_clean_stack": -0.83}], "new_bonds_angstrom": {"N13–O293": 1.44, "N173–H294": 1.42, "O293–H294": 1.06}, "largest_move_of_a_host_atom_angstrom": {"within 5 Å": 0.18, "beyond": 0.04}, "included_correction_for_periodic_images_eV": 0.0, "near_atoms_angstrom": {"O293": [-0.31, -0.31, -0.28], "H294": [0.0, 0.58, -0.75], "N13": [0.31, -0.27, 1.03], "Ga27": [-0.98, 1.03, 1.67], "N173": [0.68, 1.46, -1.64], "Ga29": [2.19, 0.23, 1.32], "Ga26": [-0.11, -2.08, 1.55], "H163": [-2.62, 0.46, 0.0], "Si230": [1.13, -0.01, -2.43], "H161": [-0.72, 2.67, 0.06], "N246": [1.97, -1.35, -1.54], "N11": [-2.71, 0.44, 1.02], "H168": [-2.3, -1.29, -1.37], "N14": [-0.47, 2.79, 1.04], "N8": [-1.84, -2.58, 0.83], "H162": [2.59, 2.08, -0.17], "Si167": [-1.86, -2.62, -0.94], "Si204": [-0.34, 2.78, -2.01], "N252": [-0.1, -0.5, -3.62], "N44": [2.14, 0.22, 3.3], "Ga58": [0.39, -0.28, 4.04]}}], "charges_tried_and_not_held_with_the_passivant": {"r²SCAN": {"+2": "a hole lay in the stack's own filled states, wholly or in part", "+1": "a hole lay in the stack's own filled states, wholly or in part"}}, "run_times": ["r²SCAN relaxation in our DFT code, 6 runs (291 to 292 atoms): 58 to 225 s each on 16 vCPUs (AMD EPYC).", "search of the defect's forms with the learned potential PET-MAD, 3 runs (291 to 293 atoms): 196 to 1,843 s each on 16 vCPUs (AMD EPYC, Intel Xeon).", "r²SCAN single point with a search for lower states in our DFT code, 3 runs (291 to 292 atoms): 117 to 174 s each on 16 vCPUs (AMD EPYC).", "r²SCAN rough single points on the proposed forms in our DFT code, 3 runs (291 to 293 atoms): 72 to 82 s each on 16 vCPUs (AMD EPYC, AMD EPYC 9755).", "HSE06 relaxation in our DFT code (292 atoms): 342 s on 16 vCPUs (AMD EPYC).", "HSE06 single point with a search for lower states in our DFT code, 4 runs (291 to 292 atoms): 35 to 147 s each on one H200.", "HSE06 relaxation in our DFT code, 3 runs (291 atoms): 16 to 37 s each on one H200.", "HISS single point with a search for lower states in our DFT code, 3 runs (291 to 292 atoms): 56 to 61 s each on one H200.", "TASK single point with a search for lower states in our DFT code, 3 runs (291 to 292 atoms): 129 to 271 s each on 16 vCPUs (AMD EPYC).", "r²SCAN relaxation in our DFT code, 5 runs (293 atoms): 14 to 38 s each on one H100.", "relaxations with a learned potential, and not DFT, 2 runs (293 atoms): 8 to 21 s each on one shared H100.", "r²SCAN single point with a search for lower states in our DFT code (293 atoms): 12 s on one H100.", "HSE06 relaxation in our DFT code (293 atoms): 18 s on one H100.", "HSE06 single point with a search for lower states in our DFT code (293 atoms): 40 s on one H100.", "HISS single point with a search for lower states in our DFT code (293 atoms): 54 s on one H100."]}